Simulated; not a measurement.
{"formula": "Co3IrPt4", "space_group": "Pmma", "property": "Mössbauer parameters", "of": {"nucleus": "193Ir"}, "method": {"name": "r²SCAN", "program": "dft", "known_error": "These runs use the DFT code's usual PAW data, as the ground state did."}, "notes": ["The hyperfine field rests on the calculated magnetic order, leaves out its orbital and dipolar parts, which can be as large, and isn't given as a value. It has hardly been tested at this nucleus, and may be several times off.", "Spin–orbit coupling is left out, which can move the gradients at and beside Ir and Pt. In our tests it moved some heavy elements' by next to nothing, and Bi's in Bi₂Se₃ by over half.", "The gradients are those of the magnetic state, whose order, uneven filling of the orbitals or slight distortion can give a site a gradient or an asymmetry that the structure's symmetry forbids.", "The remaining notes are on the crystal's structure and ground state.", "r²SCAN puts the magnetic metals Cr, Fe and Co too low in energy beside many of their compounds, so one that has been made can seem unstable, most of all where that element is among its competing phases.", "r²SCAN can give a metal moments that are too large, or that the real one lacks, and can choose the wrong order."], "values": {"sites": {"Ir": {"isomer_shift_mm_per_s": -0.14, "quadrupole_splitting_mm_per_s": -0.87, "Vzz_1e21_V_per_m2": -5.6, "asymmetry": 0.22, "Vzz_axis": "at 89° to its shortest bond (to Co)", "contact_hyperfine_field_T": null}}}, "structure": {"cell": {"a": 8.809, "b": 5.357, "c": 4.695}, "sites": [["Co", "2a", 0, 0, 0], ["Co", "2e", 0.25, 0, 0.3282], ["Co", "2f", 0.25, 0.5, 0.3206], ["Ir", "2b", 0, 0.5, 0], ["Pt", "4h", 0, 0.2472, 0.5], ["Pt", "4k", 0.25, 0.2502, 0.8348]], "relaxed_in": "r²SCAN", "starting_structure": "a calculated one from the Alexandria database"}, "ground_state": {"method": "r²SCAN", "program": "dft", "energy_above_hull_meV_per_atom": 57, "magnetic_order": "ferromagnetic"}, "notes_on_the_results": {"notes": ["The parameters are for atoms at rest. Velocities are for the γ ray of 73 keV. The splitting has the sign of eQVzz, for the ground level's tabulated quadrupole moment Q of +751 mb (Stone, IAEA, INDC(NDS)-0833, 2021).", "At Ir the calculation gives a contact hyperfine field of −51.2 T, counted as positive along the crystal's net spin moment.", "By Löwdin's projections in the DFT code, Ir's d orbitals hold 7.99 electrons, and dxy + dx²−y² − (dxz + dyz)/2 − dz² is +0.03, with z along the axis of Vzz. These counts move charge from anions to cations, so they compare only between sites with like neighbours, and to about 0.03 electron. A positive imbalance makes Vzz more positive, but uneven p orbitals, which aren't counted, often outweigh it.", "The isomer shift is against Ir metal, from the density at the nucleus by a straight line that is fitted to the measured shifts of 7 sites. So few sites make the known error itself unsure, and five of them are complex ions, which we calculated in salts of our own choice."]}, "run_times": {"this_property": ["r²SCAN single point with electric field gradients (16 atoms, 840 k-points, spin-polarised): 9.5 min on 16 vCPUs (Intel Xeon).", "r²SCAN single point with electric field gradients on a coarser k-mesh as a check (16 atoms, 392 k-points, spin-polarised): 2.1 min on 16 vCPUs (Intel Xeon).", "r²SCAN single point (16 atoms, 392 k-points, spin-polarised): 5.3 min on 16 vCPUs (Intel Xeon).", "Together these used 4.5 vCPU-hours."]}}